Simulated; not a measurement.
{"material": "amorphous HfTiO₄ on 4H-SiC", "family": "amorphous insulators on GaN and silicon carbide", "design": {"channel": "4H-SiC", "host": "Hf", "guest": "Ti", "share": 0.5, "nitrogen": 0}, "what": "one periodic stack of amorphous HfTiO₄ and 4H-SiC(0001), with two interfaces", "formula": "Hf16Ti16C120H24O76Si120", "method": "Quenched from the melt with the learned potential PET-MAD, and partly relaxed in r²SCAN with the channel's inner planes held. The barriers use this stack's line-up, HSE06 edges for the channel, and dielectric-dependent PBE0 edges for the vibrating glass. The channel is two mirrored halves, whose backs are capped with hydrogen and face each other across a gap.", "check_against_measurements": {"summary": "Barriers for holes were compared with 18 photoemission values from three groups, mostly of simple oxides on GaN. A change of insulator within one group's values was 0.63 eV off, against 1.03 eV for predicting no change, but among the metal oxides alone it was hardly better than predicting no change. Barriers for electrons failed the same check (1.6 eV off, no better than no change), and oxynitrides, the interface's own dipole and the other properties are unchecked.", "properties": {"barrier for holes": {"bar": "missed, with an error in a change of 0.63 eV, where 0.5 was allowed and predicting no change gives 1.03", "least_change_taken_as_resolved": "0.65 eV"}}, "failed": {"barrier for electrons": "an error in a change of 1.63 eV, against a bar of 0.50 and 1.60 for predicting no change"}}, "known_limit": "Against 12 measured cases on GaN and SiC, ten of this method's conduction edges were within about 0.8 eV, as often high as low. MgO's was about 3 eV too low, and that of an oxide of Al and Ti 1.5 eV too high. So a change in the barrier for electrons between insulators was no better than predicting none.", "caveats": ["By our own rule, a cell is partly crystallised if its cations' strongest Bragg peak is over half a perfect crystal's. Glassy ones have 0.15 to 0.4 of it, and some lie between.", "The hybrid's gaps of these glasses can miss those of real films by about 2 eV either way. Silica's is 9.9 eV against a measured 8.9 (Afanas'ev and Stesmans, 2000), and MgO's barriers on GaN are 2.3 eV for holes and 0.1 for electrons, against a measured 1.2 and 2.8 (Supardan and colleagues, 2019)."], "against_photoemission": "This very pair wasn't compared. In the check's Al₂Hf₂O₇ on 4H-SiC, the insulator's conduction edge over the channel's valence edge is 0.24 eV below one group's measured value, and the barrier for holes is 1.01 eV above one group's measured value. In the check's HfO₂ on 4H-SiC, the insulator's conduction edge over the channel's valence edge is 0.23 eV above one group's measured value, and the barrier for holes is 0.57 eV above one group's measured value. This design may miss by another amount.", "quench_ps": 13.8, "partly_crystallised": false, "strongest_bragg_peak_of_the_cations": 0.226, "barriers_ev": {"electrons": -0.029, "holes": 2.02}, "r2scan_gap_at_one_k_point_ev": 1.999, "largest_force_left_ev_angstrom": 0.095, "structure_from_learned_potential": {"lattice_angstrom": [[9.228, 5.328, 0.0], [-9.228, 5.328, 0.0], [0.0, 0.0, 43.09]], "sites_fractional": [["Si", 0.9973, 0.4966, 0.6351], ["Si", 0.1645, 0.8294, 0.6338], ["Si", 0.0002, 0.9958, 0.6364], ["Si", 0.1627, 0.3287, 0.6369], ["Si", 0.3274, 0.6612, 0.6345], ["Si", 0.3273, 0.1667, 0.6382], ["Si", 0.5018, 0.5018, 0.6372], ["Si", 0.6617, 0.826, 0.6344], ["Si", 0.4965, 0.9949, 0.6367], ["Si", 0.6683, 0.3352, 0.6368], ["Si", 0.8366, 0.6651, 0.6368], ["Si", 0.8258, 0.156, 0.6371], ["C", 0.1635, 0.6628, 0.6199], ["C", 0.3327, 0.001, 0.6225], ["C", 0.1635, 0.1647, 0.6215], ["C", 0.3313, 0.4958, 0.6222], ["C", 0.4957, 0.8296, 0.6206], ["C", 0.4974, 0.3317, 0.6233], ["C", 0.6682, 0.6632, 0.6213], ["C", 0.8316, 0.9941, 0.6216], ["C", 0.6629, 0.1636, 0.6226], ["C", 0.8331, 0.4991, 0.6208], ["C", 0.9987, 0.8309, 0.6208], ["C", 0.9952, 0.3268, 0.6223], ["Si", 0.166, 0.6659, 0.5769], ["Si", 0.3337, 0.001, 0.578], ["Si", 0.1662, 0.1664, 0.5778], ["Si", 0.333, 0.4988, 0.5779], ["Si", 0.4992, 0.8329, 0.5772], ["Si", 0.4992, 0.333, 0.5785], ["Si", 0.6672, 0.6657, 0.5776], ["Si", 0.8334, 0.9992, 0.5778], ["Si", 0.6659, 0.1661, 0.5782], ["Si", 0.8334, 0.5002, 0.5775], ["Si", 0.9993, 0.8329, 0.5774], ["Si", 0.9989, 0.3318, 0.5781], ["C", 0.1667, 0.5, 0.5631], ["C", 0.3333, 0.8333, 0.5631], ["C", 0.1667, 1.0, 0.5631], ["C", 0.3333, 0.3333, 0.5631], ["C", 0.5, 0.6667, 0.5631], ["C", 0.5, 0.1667, 0.5631], ["C", 0.6667, 0.5, 0.5631], ["C", 0.8333, 0.8333, 0.5631], ["C", 0.6667, 1.0, 0.5631], ["C", 0.8333, 0.3333, 0.5631], ["C", 0.0, 0.6667, 0.5631], ["C", 0.0, 0.1667, 0.5631], ["Si", 0.1667, 0.5, 0.5191], ["Si", 0.3333, 0.8333, 0.5191], ["Si", 0.1667, 1.0, 0.5191], ["Si", 0.3333, 0.3333, 0.5191], ["Si", 0.5, 0.6667, 0.5191], ["Si", 0.5, 0.1667, 0.5191], ["Si", 0.6667, 0.5, 0.5191], ["Si", 0.8333, 0.8333, 0.5191], ["Si", 0.6667, 1.0, 0.5191], ["Si", 0.8333, 0.3333, 0.5191], ["Si", 0.0, 0.6667, 0.5191], ["Si", 0.0, 0.1667, 0.5191], ["C", 0.1667, 0.6667, 0.5045], ["C", 0.3333, 0.0, 0.5045], ["C", 0.1667, 0.1667, 0.5045], ["C", 0.3333, 0.5, 0.5045], ["C", 0.5, 0.8333, 0.5045], ["C", 0.5, 0.3333, 0.5045], ["C", 0.6667, 0.6667, 0.5045], ["C", 0.8333, 0.0, 0.5045], ["C", 0.6667, 0.1667, 0.5045], ["C", 0.8333, 0.5, 0.5045], ["C", 0.0, 0.8333, 0.5045], ["C", 0.0, 0.3333, 0.5045], ["Si", 0.1667, 0.6667, 0.4607], ["Si", 0.3333, 0.0, 0.4607], ["Si", 0.1667, 0.1667, 0.4607], ["Si", 0.3333, 0.5, 0.4607], ["Si", 0.5, 0.8333, 0.4607], ["Si", 0.5, 0.3333, 0.4607], ["Si", 0.6667, 0.6667, 0.4607], ["Si", 0.8333, 0.0, 0.4607], ["Si", 0.6667, 0.1667, 0.4607], ["Si", 0.8333, 0.5, 0.4607], ["Si", 0.0, 0.8333, 0.4607], ["Si", 0.0, 0.3333, 0.4607], ["C", 1.0, 0.5, 0.4462], ["C", 0.1667, 0.8333, 0.4462], ["C", 0.0, 0.0, 0.4462], ["C", 0.1667, 0.3333, 0.4462], ["C", 0.3333, 0.6667, 0.4462], ["C", 0.3333, 0.1667, 0.4462], ["C", 0.5, 0.5, 0.4462], ["C", 0.6667, 0.8333, 0.4462], ["C", 0.5, 1.0, 0.4462], ["C", 0.6667, 0.3333, 0.4462], ["C", 0.8333, 0.6667, 0.4462], ["C", 0.8333, 0.1667, 0.4462], ["Si", 1.0, 0.5, 0.4022], ["Si", 0.1667, 0.8333, 0.4022], ["Si", 0.0, 0.0, 0.4022], ["Si", 0.1667, 0.3333, 0.4022], ["Si", 0.3333, 0.6667, 0.4022], ["Si", 0.3333, 0.1667, 0.4022], ["Si", 0.5, 0.5, 0.4022], ["Si", 0.6667, 0.8333, 0.4022], ["Si", 0.5, 1.0, 0.4022], ["Si", 0.6667, 0.3333, 0.4022], ["Si", 0.8333, 0.6667, 0.4022], ["Si", 0.8333, 0.1667, 0.4022], ["C", 0.1667, 0.6667, 0.3876], ["C", 0.3333, 0.0, 0.3876], ["C", 0.1667, 0.1667, 0.3876], ["C", 0.3333, 0.5, 0.3876], ["C", 0.5, 0.8333, 0.3876], ["C", 0.5, 0.3333, 0.3876], ["C", 0.6667, 0.6667, 0.3876], ["C", 0.8333, 0.0, 0.3876], ["C", 0.6667, 0.1667, 0.3876], ["C", 0.8333, 0.5, 0.3876], ["C", 0.0, 0.8333, 0.3876], ["C", 0.0, 0.3333, 0.3876], ["H", 0.1667, 0.6667, 0.3628], ["H", 0.3333, 0.0, 0.3628], ["H", 0.1667, 0.1667, 0.3628], ["H", 0.3333, 0.5, 0.3628], ["H", 0.5, 0.8333, 0.3628], ["H", 0.5, 0.3333, 0.3628], ["H", 0.6667, 0.6667, 0.3628], ["H", 0.8333, 0.0, 0.3628], ["H", 0.6667, 0.1667, 0.3628], ["H", 0.8333, 0.5, 0.3628], ["H", 0.0, 0.8333, 0.3628], ["H", 0.0, 0.3333, 0.3628], ["Si", 0.0042, 0.5065, 0.9983], ["Si", 0.1728, 0.8385, 0.0002], ["Si", 0.0019, 0.0034, 0.9999], ["Si", 0.1685, 0.3335, 0.9995], ["Si", 0.3364, 0.6712, 0.9996], ["Si", 0.3365, 0.171, 0.0015], ["Si", 0.506, 0.508, 0.9994], ["Si", 0.6693, 0.8393, 0.9999], ["Si", 0.5019, 0.0052, 0.0], ["Si", 0.6697, 0.3388, 0.0014], ["Si", 0.8366, 0.6686, 0.9986], ["Si", 0.8369, 0.1711, 0.999], ["C", 0.1697, 0.6705, 0.0142], ["C", 0.3361, 0.0036, 0.0153], ["C", 0.1681, 0.1687, 0.0151], ["C", 0.3356, 0.5021, 0.0134], ["C", 0.5019, 0.8381, 0.0146], ["C", 0.503, 0.3396, 0.0146], ["C", 0.6718, 0.6721, 0.0143], ["C", 0.836, 0.0048, 0.0142], ["C", 0.6699, 0.1707, 0.0144], ["C", 0.8372, 0.5038, 0.0145], ["C", 0.0028, 0.8358, 0.0133], ["C", 0.0031, 0.3381, 0.0132], ["Si", 0.1671, 0.6672, 0.0582], ["Si", 0.3337, 0.0001, 0.0587], ["Si", 0.1665, 0.167, 0.0586], ["Si", 0.3337, 0.5001, 0.0579], ["Si", 0.5001, 0.8342, 0.0583], ["Si", 0.5006, 0.3349, 0.0586], ["Si", 0.6677, 0.6676, 0.0581], ["Si", 0.8337, 0.0009, 0.0582], ["Si", 0.6674, 0.167, 0.0583], ["Si", 0.8343, 0.5009, 0.0583], ["Si", 0.0001, 0.8334, 0.0579], ["Si", 0.0005, 0.3343, 0.0578], ["C", 0.1667, 0.5, 0.0729], ["C", 0.3333, 0.8333, 0.0729], ["C", 0.1667, 1.0, 0.0729], ["C", 0.3333, 0.3333, 0.0729], ["C", 0.5, 0.6667, 0.0729], ["C", 0.5, 0.1667, 0.0729], ["C", 0.6667, 0.5, 0.0729], ["C", 0.8333, 0.8333, 0.0729], ["C", 0.6667, 1.0, 0.0729], ["C", 0.8333, 0.3333, 0.0729], ["C", 0.0, 0.6667, 0.0729], ["C", 0.0, 0.1667, 0.0729], ["Si", 0.1667, 0.5, 0.1169], ["Si", 0.3333, 0.8333, 0.1169], ["Si", 0.1667, 1.0, 0.1169], ["Si", 0.3333, 0.3333, 0.1169], ["Si", 0.5, 0.6667, 0.1169], ["Si", 0.5, 0.1667, 0.1169], ["Si", 0.6667, 0.5, 0.1169], ["Si", 0.8333, 0.8333, 0.1169], ["Si", 0.6667, 1.0, 0.1169], ["Si", 0.8333, 0.3333, 0.1169], ["Si", 0.0, 0.6667, 0.1169], ["Si", 0.0, 0.1667, 0.1169], ["C", 0.1667, 0.6667, 0.1315], ["C", 0.3333, 0.0, 0.1315], ["C", 0.1667, 0.1667, 0.1315], ["C", 0.3333, 0.5, 0.1315], ["C", 0.5, 0.8333, 0.1315], ["C", 0.5, 0.3333, 0.1315], ["C", 0.6667, 0.6667, 0.1315], ["C", 0.8333, 0.0, 0.1315], ["C", 0.6667, 0.1667, 0.1315], ["C", 0.8333, 0.5, 0.1315], ["C", 0.0, 0.8333, 0.1315], ["C", 0.0, 0.3333, 0.1315], ["Si", 0.1667, 0.6667, 0.1753], ["Si", 0.3333, 0.0, 0.1753], ["Si", 0.1667, 0.1667, 0.1753], ["Si", 0.3333, 0.5, 0.1753], ["Si", 0.5, 0.8333, 0.1753], ["Si", 0.5, 0.3333, 0.1753], ["Si", 0.6667, 0.6667, 0.1753], ["Si", 0.8333, 0.0, 0.1753], ["Si", 0.6667, 0.1667, 0.1753], ["Si", 0.8333, 0.5, 0.1753], ["Si", 0.0, 0.8333, 0.1753], ["Si", 0.0, 0.3333, 0.1753], ["C", 1.0, 0.5, 0.1898], ["C", 0.1667, 0.8333, 0.1898], ["C", 0.0, 0.0, 0.1898], ["C", 0.1667, 0.3333, 0.1898], ["C", 0.3333, 0.6667, 0.1898], ["C", 0.3333, 0.1667, 0.1898], ["C", 0.5, 0.5, 0.1898], ["C", 0.6667, 0.8333, 0.1898], ["C", 0.5, 1.0, 0.1898], ["C", 0.6667, 0.3333, 0.1898], ["C", 0.8333, 0.6667, 0.1898], ["C", 0.8333, 0.1667, 0.1898], ["Si", 1.0, 0.5, 0.2337], ["Si", 0.1667, 0.8333, 0.2337], ["Si", 0.0, 0.0, 0.2337], ["Si", 0.1667, 0.3333, 0.2337], ["Si", 0.3333, 0.6667, 0.2337], ["Si", 0.3333, 0.1667, 0.2337], ["Si", 0.5, 0.5, 0.2337], ["Si", 0.6667, 0.8333, 0.2337], ["Si", 0.5, 1.0, 0.2337], ["Si", 0.6667, 0.3333, 0.2337], ["Si", 0.8333, 0.6667, 0.2337], ["Si", 0.8333, 0.1667, 0.2337], ["C", 0.1667, 0.6667, 0.2484], ["C", 0.3333, 0.0, 0.2484], ["C", 0.1667, 0.1667, 0.2484], ["C", 0.3333, 0.5, 0.2484], ["C", 0.5, 0.8333, 0.2484], ["C", 0.5, 0.3333, 0.2484], ["C", 0.6667, 0.6667, 0.2484], ["C", 0.8333, 0.0, 0.2484], ["C", 0.6667, 0.1667, 0.2484], ["C", 0.8333, 0.5, 0.2484], ["C", 0.0, 0.8333, 0.2484], ["C", 0.0, 0.3333, 0.2484], ["H", 0.1667, 0.6667, 0.2732], ["H", 0.3333, 0.0, 0.2732], ["H", 0.1667, 0.1667, 0.2732], ["H", 0.3333, 0.5, 0.2732], ["H", 0.5, 0.8333, 0.2732], ["H", 0.5, 0.3333, 0.2732], ["H", 0.6667, 0.6667, 0.2732], ["H", 0.8333, 0.0, 0.2732], ["H", 0.6667, 0.1667, 0.2732], ["H", 0.8333, 0.5, 0.2732], ["H", 0.0, 0.8333, 0.2732], ["H", 0.0, 0.3333, 0.2732], ["O", 0.5735, 0.0552, 0.796], ["O", 0.1844, 0.8468, 0.9614], ["Ti", 0.3183, 0.3573, 0.8918], ["Ti", 0.0535, 0.1644, 0.9343], ["Hf", 0.7758, 0.4845, 0.7106], ["Hf", 0.0318, 0.4701, 0.8145], ["O", 0.6871, 0.3355, 0.9066], ["Hf", 0.9623, 0.7409, 0.8202], ["O", 0.7251, 0.9864, 0.848], ["O", 0.062, 0.6556, 0.7911], ["O", 0.7254, 0.0929, 0.7343], ["Ti", 0.3331, 0.8038, 0.6982], ["O", 0.2132, 0.8382, 0.7239], ["O", 0.2017, 0.152, 0.9109], ["O", 0.6614, 0.2405, 0.8455], ["O", 0.3684, 0.7512, 0.7827], ["O", 0.8644, 0.5853, 0.9018], ["O", 0.4649, 0.0625, 0.9046], ["O", 0.4853, 0.8066, 0.7188], ["O", 0.1567, 0.3111, 0.9611], ["Ti", 0.218, 0.7718, 0.7653], ["O", 0.5255, 0.5293, 0.961], ["O", 0.6464, 0.4896, 0.8554], ["O", 0.7674, 0.9552, 0.7819], ["O", 0.2688, 0.1578, 0.8056], ["O", 0.2156, 0.5518, 0.8383], ["O", 0.5914, 0.3207, 0.7317], ["O", 0.0534, 0.2773, 0.9001], ["O", 0.5612, 0.6866, 0.7819], ["O", 0.3023, 0.1721, 0.6761], ["Hf", 0.7845, 0.7773, 0.763], ["O", 0.9867, 0.2797, 0.8362], ["O", 0.7335, 0.8428, 0.7227], ["Hf", 0.293, 0.0278, 0.9311], ["O", 0.8382, 0.6548, 0.9603], ["O", 0.0014, 0.4966, 0.6727], ["Hf", 0.5781, 0.0394, 0.8688], ["O", 0.7582, 0.64, 0.8004], ["O", 0.5168, 0.527, 0.675], ["O", 0.6411, 0.8121, 0.6718], ["O", 0.1249, 0.886, 0.8466], ["O", 0.3531, 0.5439, 0.9013], ["O", 0.5625, 0.3557, 0.7907], ["Ti", 0.562, 0.6626, 0.7066], ["Ti", 0.4848, 0.3771, 0.7505], ["Ti", 0.0343, 0.8338, 0.7028], ["O", 0.9173, 0.5369, 0.8412], ["O", 0.8372, 0.3071, 0.7894], ["O", 0.8337, 0.1743, 0.9604], ["O", 0.4328, 0.8688, 0.844], ["O", 0.1665, 0.8223, 0.6716], ["O", 0.8898, 0.9835, 0.8962], ["O", 0.0796, 0.121, 0.8534], ["O", 0.0499, 0.1455, 0.7831], ["O", 0.9207, 0.7053, 0.7315], ["Hf", 0.8915, 0.1717, 0.7642], ["O", 0.3381, 0.1686, 0.964], ["O", 0.3703, 0.4326, 0.79], ["Ti", 0.7623, 0.4359, 0.869], ["O", 0.7585, 0.1411, 0.8965], ["O", 0.5409, 0.8354, 0.8969], ["Hf", 0.6742, 0.5034, 0.93], ["O", 0.1916, 0.6895, 0.8994], ["Ti", 0.6733, 0.9762, 0.7026], ["Hf", 0.1841, 0.2814, 0.8171], ["Ti", 0.1694, 0.0559, 0.7732], ["Hf", 0.0764, 0.4338, 0.7086], ["Ti", 0.3368, 0.5678, 0.7662], ["O", 0.66, 0.8391, 0.9623], ["O", 0.6508, 0.5765, 0.7334], ["Hf", 0.5758, 0.8639, 0.8073], ["O", 0.8002, 0.1208, 0.6742], ["O", 0.8618, 0.8016, 0.8556], ["Hf", 0.5504, 0.5301, 0.8187], ["O", 0.2614, 0.9448, 0.7772], ["O", 0.5636, 0.7063, 0.8429], ["O", 0.9017, 0.4145, 0.7285], ["O", 0.0162, 0.9912, 0.6745], ["O", 0.3566, 0.3836, 0.85], ["O", 0.0019, 0.014, 0.9619], ["O", 0.6688, 0.3422, 0.9628], ["Ti", 0.7145, 0.8179, 0.8763], ["O", 0.488, 0.9696, 0.6755], ["Ti", 0.9259, 0.1551, 0.8709], ["Ti", 0.165, 0.1687, 0.7044], ["O", 0.473, 0.379, 0.9089], ["Hf", 0.6714, 0.1768, 0.9355], ["Ti", 0.0453, 0.9505, 0.8742], ["O", 0.2146, 0.6076, 0.7347], ["Ti", 0.6465, 0.2401, 0.8019], ["O", 0.0119, 0.5269, 0.9607], ["O", 0.5024, 0.0235, 0.9618], ["O", 0.6869, 0.3589, 0.6737], ["O", 0.2948, 0.2225, 0.7404], ["O", 0.0336, 0.2375, 0.7265], ["O", 0.3473, 0.6739, 0.962], ["Hf", 0.0437, 0.6778, 0.9283], ["O", 0.3073, 0.6526, 0.6726], ["O", 0.8561, 0.671, 0.6751], ["O", 0.666, 0.6797, 0.9074], ["O", 0.986, 0.8763, 0.7849], ["Hf", 0.3317, 0.6842, 0.8714], ["O", 0.3984, 0.515, 0.7313], ["O", 0.0755, 0.9942, 0.7279], ["Hf", 0.5069, 0.6963, 0.9345], ["O", 0.1397, 0.4251, 0.7816], ["O", 0.1554, 0.3228, 0.6755], ["O", 0.1021, 0.8842, 0.9095]]}, "structure_after_r2scan": {"lattice_angstrom": [[9.228, 5.328, 0.0], [-9.228, 5.328, 0.0], [0.0, 0.0, 43.09]], "sites_fractional": [["Si", 0.9971, 0.4961, 0.6355], ["Si", 0.1645, 0.83, 0.6336], ["Si", 0.9994, 0.9953, 0.6363], ["Si", 0.1615, 0.3274, 0.637], ["Si", 0.327, 0.6611, 0.6341], ["Si", 0.3271, 0.1663, 0.638], ["Si", 0.5012, 0.5011, 0.637], ["Si", 0.6613, 0.8256, 0.6344], ["Si", 0.497, 0.9955, 0.636], ["Si", 0.6675, 0.3341, 0.6364], ["Si", 0.8359, 0.6641, 0.6365], ["Si", 0.8254, 0.1558, 0.637], ["C", 0.1629, 0.6626, 0.62], ["C", 0.3327, 0.001, 0.6224], ["C", 0.163, 0.164, 0.6215], ["C", 0.3306, 0.4951, 0.6223], ["C", 0.4957, 0.8295, 0.6206], ["C", 0.4971, 0.3313, 0.6232], ["C", 0.6677, 0.663, 0.6214], ["C", 0.8311, 0.9939, 0.6218], ["C", 0.6631, 0.1634, 0.6224], ["C", 0.8329, 0.4983, 0.6209], ["C", 0.9984, 0.8307, 0.6209], ["C", 0.9947, 0.3265, 0.6225], ["Si", 0.1656, 0.6657, 0.5769], ["Si", 0.3338, 0.0011, 0.5779], ["Si", 0.166, 0.1663, 0.5778], ["Si", 0.3327, 0.4986, 0.5779], ["Si", 0.4991, 0.8329, 0.5772], ["Si", 0.4991, 0.3329, 0.5784], ["Si", 0.6672, 0.6657, 0.5776], ["Si", 0.8334, 0.9991, 0.5778], ["Si", 0.666, 0.1661, 0.578], ["Si", 0.8334, 0.5001, 0.5775], ["Si", 0.9992, 0.8327, 0.5773], ["Si", 0.9987, 0.3315, 0.5781], ["C", 0.1667, 0.5, 0.5631], ["C", 0.3333, 0.8333, 0.5631], ["C", 0.1667, 1.0, 0.5631], ["C", 0.3333, 0.3333, 0.5631], ["C", 0.5, 0.6667, 0.5631], ["C", 0.5, 0.1667, 0.5631], ["C", 0.6667, 0.5, 0.5631], ["C", 0.8333, 0.8333, 0.5631], ["C", 0.6667, 1.0, 0.5631], ["C", 0.8333, 0.3333, 0.5631], ["C", 0.0, 0.6667, 0.5631], ["C", 0.0, 0.1667, 0.5631], ["Si", 0.1667, 0.5, 0.5191], ["Si", 0.3333, 0.8333, 0.5191], ["Si", 0.1667, 1.0, 0.5191], ["Si", 0.3333, 0.3333, 0.5191], ["Si", 0.5, 0.6667, 0.5191], ["Si", 0.5, 0.1667, 0.5191], ["Si", 0.6667, 0.5, 0.5191], ["Si", 0.8333, 0.8333, 0.5191], ["Si", 0.6667, 1.0, 0.5191], ["Si", 0.8333, 0.3333, 0.5191], ["Si", 0.0, 0.6667, 0.5191], ["Si", 0.0, 0.1667, 0.5191], ["C", 0.1667, 0.6667, 0.5045], ["C", 0.3333, 0.0, 0.5045], ["C", 0.1667, 0.1667, 0.5045], ["C", 0.3333, 0.5, 0.5045], ["C", 0.5, 0.8333, 0.5045], ["C", 0.5, 0.3333, 0.5045], ["C", 0.6667, 0.6667, 0.5045], ["C", 0.8333, 0.0, 0.5045], ["C", 0.6667, 0.1667, 0.5045], ["C", 0.8333, 0.5, 0.5045], ["C", 0.0, 0.8333, 0.5045], ["C", 0.0, 0.3333, 0.5045], ["Si", 0.1667, 0.6667, 0.4607], ["Si", 0.3333, 0.0, 0.4607], ["Si", 0.1667, 0.1667, 0.4607], ["Si", 0.3333, 0.5, 0.4607], ["Si", 0.5, 0.8333, 0.4607], ["Si", 0.5, 0.3333, 0.4607], ["Si", 0.6667, 0.6667, 0.4607], ["Si", 0.8333, 0.0, 0.4607], ["Si", 0.6667, 0.1667, 0.4607], ["Si", 0.8333, 0.5, 0.4607], ["Si", 0.0, 0.8333, 0.4607], ["Si", 0.0, 0.3333, 0.4607], ["C", 1.0, 0.5, 0.4462], ["C", 0.1667, 0.8333, 0.4462], ["C", 0.0, 0.0, 0.4462], ["C", 0.1667, 0.3333, 0.4462], ["C", 0.3333, 0.6667, 0.4462], ["C", 0.3333, 0.1667, 0.4462], ["C", 0.5, 0.5, 0.4462], ["C", 0.6667, 0.8333, 0.4462], ["C", 0.5, 1.0, 0.4462], ["C", 0.6667, 0.3333, 0.4462], ["C", 0.8333, 0.6667, 0.4462], ["C", 0.8333, 0.1667, 0.4462], ["Si", 1.0, 0.5, 0.4022], ["Si", 0.1667, 0.8333, 0.4022], ["Si", 0.0, 0.0, 0.4022], ["Si", 0.1667, 0.3333, 0.4022], ["Si", 0.3333, 0.6667, 0.4022], ["Si", 0.3333, 0.1667, 0.4022], ["Si", 0.5, 0.5, 0.4022], ["Si", 0.6667, 0.8333, 0.4022], ["Si", 0.5, 1.0, 0.4022], ["Si", 0.6667, 0.3333, 0.4022], ["Si", 0.8333, 0.6667, 0.4022], ["Si", 0.8333, 0.1667, 0.4022], ["C", 0.1667, 0.6667, 0.3876], ["C", 0.3333, 0.0, 0.3876], ["C", 0.1667, 0.1667, 0.3876], ["C", 0.3333, 0.5, 0.3876], ["C", 0.5, 0.8333, 0.3876], ["C", 0.5, 0.3333, 0.3876], ["C", 0.6667, 0.6667, 0.3876], ["C", 0.8333, 0.0, 0.3876], ["C", 0.6667, 0.1667, 0.3876], ["C", 0.8333, 0.5, 0.3876], ["C", 0.0, 0.8333, 0.3876], ["C", 0.0, 0.3333, 0.3876], ["H", 0.1667, 0.6667, 0.3628], ["H", 0.3333, 0.0, 0.3628], ["H", 0.1667, 0.1667, 0.3628], ["H", 0.3333, 0.5, 0.3628], ["H", 0.5, 0.8333, 0.3628], ["H", 0.5, 0.3333, 0.3628], ["H", 0.6667, 0.6667, 0.3628], ["H", 0.8333, 0.0, 0.3628], ["H", 0.6667, 0.1667, 0.3628], ["H", 0.8333, 0.5, 0.3628], ["H", 0.0, 0.8333, 0.3628], ["H", 0.0, 0.3333, 0.3628], ["Si", 0.0031, 0.5057, 0.9986], ["Si", 0.1713, 0.8378, 1.0], ["Si", 0.0011, 0.0032, 0.9999], ["Si", 0.1682, 0.3345, 0.0004], ["Si", 0.335, 0.6697, 0.0], ["Si", 0.3356, 0.1695, 0.0016], ["Si", 0.5045, 0.5056, 0.9998], ["Si", 0.6673, 0.8367, 0.9998], ["Si", 0.501, 0.0029, 0.0006], ["Si", 0.6687, 0.3366, 0.0015], ["Si", 0.835, 0.667, 0.9987], ["Si", 0.8364, 0.17, 0.9995], ["C", 0.1689, 0.6702, 0.0142], ["C", 0.3351, 0.0022, 0.0153], ["C", 0.1678, 0.1684, 0.0151], ["C", 0.3354, 0.5017, 0.0139], ["C", 0.5011, 0.8363, 0.0148], ["C", 0.5022, 0.3378, 0.0147], ["C", 0.6707, 0.6708, 0.0142], ["C", 0.8346, 0.0029, 0.0141], ["C", 0.6695, 0.1694, 0.0146], ["C", 0.836, 0.5026, 0.0146], ["C", 0.0017, 0.8352, 0.0131], ["C", 0.0021, 0.3374, 0.0136], ["Si", 0.167, 0.6673, 0.0581], ["Si", 0.3333, 0.9996, 0.0587], ["Si", 0.1665, 0.1668, 0.0586], ["Si", 0.3337, 0.5, 0.0581], ["Si", 0.5, 0.8338, 0.0583], ["Si", 0.5004, 0.3345, 0.0585], ["Si", 0.6676, 0.6673, 0.0581], ["Si", 0.8333, 0.0004, 0.0582], ["Si", 0.6674, 0.1669, 0.0584], ["Si", 0.834, 0.5006, 0.0582], ["Si", 0.9999, 0.8333, 0.0578], ["Si", 0.0001, 0.3342, 0.058], ["C", 0.1667, 0.5, 0.0729], ["C", 0.3333, 0.8333, 0.0729], ["C", 0.1667, 1.0, 0.0729], ["C", 0.3333, 0.3333, 0.0729], ["C", 0.5, 0.6667, 0.0729], ["C", 0.5, 0.1667, 0.0729], ["C", 0.6667, 0.5, 0.0729], ["C", 0.8333, 0.8333, 0.0729], ["C", 0.6667, 1.0, 0.0729], ["C", 0.8333, 0.3333, 0.0729], ["C", 0.0, 0.6667, 0.0729], ["C", 0.0, 0.1667, 0.0729], ["Si", 0.1667, 0.5, 0.1169], ["Si", 0.3333, 0.8333, 0.1169], ["Si", 0.1667, 1.0, 0.1169], ["Si", 0.3333, 0.3333, 0.1169], ["Si", 0.5, 0.6667, 0.1169], ["Si", 0.5, 0.1667, 0.1169], ["Si", 0.6667, 0.5, 0.1169], ["Si", 0.8333, 0.8333, 0.1169], ["Si", 0.6667, 1.0, 0.1169], ["Si", 0.8333, 0.3333, 0.1169], ["Si", 0.0, 0.6667, 0.1169], ["Si", 0.0, 0.1667, 0.1169], ["C", 0.1667, 0.6667, 0.1315], ["C", 0.3333, 0.0, 0.1315], ["C", 0.1667, 0.1667, 0.1315], ["C", 0.3333, 0.5, 0.1315], ["C", 0.5, 0.8333, 0.1315], ["C", 0.5, 0.3333, 0.1315], ["C", 0.6667, 0.6667, 0.1315], ["C", 0.8333, 0.0, 0.1315], ["C", 0.6667, 0.1667, 0.1315], ["C", 0.8333, 0.5, 0.1315], ["C", 0.0, 0.8333, 0.1315], ["C", 0.0, 0.3333, 0.1315], ["Si", 0.1667, 0.6667, 0.1753], ["Si", 0.3333, 0.0, 0.1753], ["Si", 0.1667, 0.1667, 0.1753], ["Si", 0.3333, 0.5, 0.1753], ["Si", 0.5, 0.8333, 0.1753], ["Si", 0.5, 0.3333, 0.1753], ["Si", 0.6667, 0.6667, 0.1753], ["Si", 0.8333, 0.0, 0.1753], ["Si", 0.6667, 0.1667, 0.1753], ["Si", 0.8333, 0.5, 0.1753], ["Si", 0.0, 0.8333, 0.1753], ["Si", 0.0, 0.3333, 0.1753], ["C", 1.0, 0.5, 0.1898], ["C", 0.1667, 0.8333, 0.1898], ["C", 0.0, 0.0, 0.1898], ["C", 0.1667, 0.3333, 0.1898], ["C", 0.3333, 0.6667, 0.1898], ["C", 0.3333, 0.1667, 0.1898], ["C", 0.5, 0.5, 0.1898], ["C", 0.6667, 0.8333, 0.1898], ["C", 0.5, 1.0, 0.1898], ["C", 0.6667, 0.3333, 0.1898], ["C", 0.8333, 0.6667, 0.1898], ["C", 0.8333, 0.1667, 0.1898], ["Si", 1.0, 0.5, 0.2337], ["Si", 0.1667, 0.8333, 0.2337], ["Si", 0.0, 0.0, 0.2337], ["Si", 0.1667, 0.3333, 0.2337], ["Si", 0.3333, 0.6667, 0.2337], ["Si", 0.3333, 0.1667, 0.2337], ["Si", 0.5, 0.5, 0.2337], ["Si", 0.6667, 0.8333, 0.2337], ["Si", 0.5, 1.0, 0.2337], ["Si", 0.6667, 0.3333, 0.2337], ["Si", 0.8333, 0.6667, 0.2337], ["Si", 0.8333, 0.1667, 0.2337], ["C", 0.1667, 0.6667, 0.2484], ["C", 0.3333, 0.0, 0.2484], ["C", 0.1667, 0.1667, 0.2484], ["C", 0.3333, 0.5, 0.2484], ["C", 0.5, 0.8333, 0.2484], ["C", 0.5, 0.3333, 0.2484], ["C", 0.6667, 0.6667, 0.2484], ["C", 0.8333, 0.0, 0.2484], ["C", 0.6667, 0.1667, 0.2484], ["C", 0.8333, 0.5, 0.2484], ["C", 0.0, 0.8333, 0.2484], ["C", 0.0, 0.3333, 0.2484], ["H", 0.1667, 0.6667, 0.2732], ["H", 0.3333, 0.0, 0.2732], ["H", 0.1667, 0.1667, 0.2732], ["H", 0.3333, 0.5, 0.2732], ["H", 0.5, 0.8333, 0.2732], ["H", 0.5, 0.3333, 0.2732], ["H", 0.6667, 0.6667, 0.2732], ["H", 0.8333, 0.0, 0.2732], ["H", 0.6667, 0.1667, 0.2732], ["H", 0.8333, 0.5, 0.2732], ["H", 0.0, 0.8333, 0.2732], ["H", 0.0, 0.3333, 0.2732], ["O", 0.5541, 0.0332, 0.7962], ["O", 0.1788, 0.8463, 0.961], ["Ti", 0.3199, 0.3471, 0.8926], ["Ti", 0.0454, 0.1736, 0.9367], ["Hf", 0.7667, 0.4731, 0.7105], ["Hf", 0.0159, 0.4444, 0.815], ["O", 0.6848, 0.3233, 0.907], ["Hf", 0.9463, 0.7152, 0.8192], ["O", 0.7036, 0.965, 0.8478], ["O", 0.0485, 0.6303, 0.7913], ["O", 0.7178, 0.0763, 0.7347], ["Ti", 0.3335, 0.8071, 0.6965], ["O", 0.1973, 0.8057, 0.7235], ["O", 0.1935, 0.159, 0.9131], ["O", 0.6438, 0.2193, 0.846], ["O", 0.3522, 0.7257, 0.7836], ["O", 0.8568, 0.5748, 0.902], ["O", 0.447, 0.0505, 0.9049], ["O", 0.4763, 0.7994, 0.7184], ["O", 0.1575, 0.3202, 0.962], ["Ti", 0.2032, 0.7454, 0.7653], ["O", 0.5208, 0.5223, 0.9613], ["O", 0.6328, 0.471, 0.8555], ["O", 0.7542, 0.9364, 0.7826], ["O", 0.255, 0.1332, 0.8061], ["O", 0.1958, 0.5242, 0.8399], ["O", 0.581, 0.3068, 0.7305], ["O", 0.0144, 0.2526, 0.9011], ["O", 0.5482, 0.6675, 0.7823], ["O", 0.3014, 0.1701, 0.676], ["Hf", 0.7699, 0.7583, 0.7635], ["O", 0.9674, 0.2526, 0.8365], ["O", 0.7224, 0.8269, 0.7231], ["Hf", 0.2782, 0.0274, 0.9305], ["O", 0.8348, 0.6513, 0.9604], ["O", 0.0024, 0.496, 0.6733], ["Hf", 0.5541, 0.0171, 0.8696], ["O", 0.7431, 0.6156, 0.7997], ["O", 0.5151, 0.5245, 0.675], ["O", 0.6414, 0.8117, 0.672], ["O", 0.1055, 0.8596, 0.8459], ["O", 0.3414, 0.5261, 0.9023], ["O", 0.5488, 0.3344, 0.7901], ["Ti", 0.5546, 0.6552, 0.7069], ["Ti", 0.4738, 0.3603, 0.7499], ["Ti", 0.026, 0.8174, 0.7027], ["O", 0.9025, 0.5146, 0.8413], ["O", 0.8209, 0.2827, 0.79], ["O", 0.8363, 0.1726, 0.9606], ["O", 0.4133, 0.8459, 0.8442], ["O", 0.17, 0.8283, 0.6714], ["O", 0.8636, 0.9529, 0.8938], ["O", 0.0626, 0.0981, 0.8544], ["O", 0.0374, 0.1205, 0.7831], ["O", 0.9114, 0.6894, 0.7316], ["Hf", 0.8821, 0.1536, 0.7648], ["O", 0.3378, 0.1651, 0.9642], ["O", 0.3554, 0.4107, 0.7907], ["Ti", 0.7489, 0.4165, 0.8689], ["O", 0.7338, 0.1115, 0.8971], ["O", 0.5229, 0.8153, 0.8966], ["Hf", 0.6724, 0.495, 0.9305], ["O", 0.1795, 0.6771, 0.8996], ["Ti", 0.6674, 0.9715, 0.7011], ["Hf", 0.1697, 0.2557, 0.8178], ["Ti", 0.1569, 0.0346, 0.773], ["Hf", 0.0599, 0.4134, 0.7089], ["Ti", 0.3205, 0.5434, 0.7666], ["O", 0.6547, 0.8322, 0.9622], ["O", 0.6408, 0.5628, 0.7336], ["Hf", 0.5604, 0.8445, 0.8075], ["O", 0.7999, 0.1214, 0.6745], ["O", 0.8406, 0.7745, 0.8536], ["Hf", 0.5366, 0.51, 0.8186], ["O", 0.2466, 0.9207, 0.776], ["O", 0.5437, 0.683, 0.8427], ["O", 0.8864, 0.3959, 0.7284], ["O", 0.0139, 0.9899, 0.6746], ["O", 0.3444, 0.3612, 0.8501], ["O", 0.0025, 0.0167, 0.9618], ["O", 0.6673, 0.3361, 0.963], ["Ti", 0.6953, 0.7941, 0.8753], ["O", 0.4907, 0.9731, 0.6752], ["Ti", 0.9005, 0.127, 0.8707], ["Ti", 0.157, 0.1553, 0.7033], ["O", 0.4723, 0.3647, 0.9097], ["Hf", 0.6663, 0.1658, 0.9361], ["Ti", 0.0194, 0.9217, 0.8725], ["O", 0.1946, 0.5736, 0.7377], ["Ti", 0.6308, 0.2184, 0.8023], ["O", 0.0087, 0.5246, 0.9609], ["O", 0.5036, 0.0169, 0.9625], ["O", 0.6835, 0.3526, 0.6734], ["O", 0.2841, 0.2073, 0.7403], ["O", 0.0234, 0.2192, 0.7268], ["O", 0.343, 0.669, 0.9624], ["Hf", 0.0357, 0.6729, 0.9287], ["O", 0.3097, 0.6558, 0.6723], ["O", 0.855, 0.6678, 0.6749], ["O", 0.6531, 0.6633, 0.9074], ["O", 0.9721, 0.8536, 0.7845], ["Hf", 0.3153, 0.6631, 0.8718], ["O", 0.3915, 0.5021, 0.7317], ["O", 0.0736, 0.9776, 0.7274], ["Hf", 0.4999, 0.6866, 0.9352], ["O", 0.121, 0.3928, 0.7832], ["O", 0.1503, 0.3162, 0.6757], ["O", 0.0893, 0.879, 0.909]]}, "definitions": "The barrier for holes is the channel's valence edge less the insulator's, and that for electrons is the insulator's conduction edge less the channel's. By our own rule, the glass's valence edge passes over one filled level for every 20 anions, which in oxides usually puts it 0.2 to 0.7 eV under the highest, and with nitrogen can put it further. Its conduction edge passes over up to as many empty levels that are spread over fewer than ten atoms.", "run_times": ["r²SCAN and HSE06 on the channel's crystal (8 atoms): 8 s on 16 vCPUs (Intel Xeon).", "melt, quench and vibrations of the glass with PET-MAD, 6 runs (102 atoms): 2,140 to 2,190 s each on 4 vCPUs (AMD EPYC).", "r²SCAN relaxation of the glass in the DFT code, 6 runs (102 atoms): 198 to 529 s each on 16 vCPUs (AMD EPYC, Intel Xeon).", "levels of the glass in the DFT code, once with HSE06 and twice with dielectric-dependent PBE0, 6 runs (102 atoms): 435 to 1,007 s each on 16 vCPUs (AMD EPYC, Intel Xeon).", "melt and quench of the insulator on the channel with PET-MAD, 10 runs (276 atoms): 799 to 1,924 s each on 16 vCPUs (AMD EPYC, Intel Xeon).", "r²SCAN relaxation of the stack in the DFT code, 10 runs (372 atoms): 193 to 363 s each on 16 vCPUs (AMD EPYC, Intel Xeon)."]}